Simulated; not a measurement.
{"formula": "In3AlO6", "space_group": "R-3", "property": "point defect", "of": {"defect": "O vacancy", "site": ["O", "18f", 0.0246, 0.1979, 0.4031]}, "method": {"name": "r²SCAN supercell at one k-point, searched from several starting structures in PBEsol, corrected for its size, and set against HSE06's band edges", "program": "VASP 6.6.1, with our DFT code for the band edges and the permittivity, and pydefect 0.10.1 for the correction", "known_error": "Seven anion vacancies' levels were 0.6 eV from measured ones on average; formation energies were 0.5 eV off for Schottky and Frenkel pairs, nearly all in halides, and a like calculation of neutral oxygen vacancies was 0.8 eV off."}, "notes": ["The remaining notes are on the crystal's structure and ground state.", "The gap of an oxide of Zn, Cd, In or tetravalent Sn in r²SCAN is often half the real one."], "caution": "Some of these results are doubtful; see the notes after them.", "structure": {"cell": {"a": 8.851, "c": 10.459}, "sites": [["In", "18f", 0.0422, 0.267, 0.2066], ["Al", "3a", 0, 0, 0], ["Al", "3b", 0, 0, 0.5], ["O", "18f", 0.0246, 0.1979, 0.4031], ["O", "18f", 0.0265, 0.1829, 0.8877]], "relaxed_in": "r²SCAN", "starting_structure": "a calculated one from the Alexandria database"}, "values": {"host_band_gap_eV": 3.34, "stable_charges": null, "transition_levels": [{"charges": "+2/+1", "above_valence_band_eV": null, "below_conduction_band_eV": null}, {"charges": "+1/0", "above_valence_band_eV": null, "below_conduction_band_eV": null}], "formation_energy_with_fermi_level_at_valence_band_top_eV": {"+2": -3.85, "+1": null, "0": 1.52}, "formation_energy_with_fermi_level_in_mid_gap_eV": null, "growth_for_these_energies": {"favours_the_defect": "most", "chemical_potentials_from_elements_at_0_K_eV": {"O": -3.07}, "in_equilibrium_with": ["the phases into which the crystal would decompose, in its place", "solid In₂O₃ from the Materials Project", "solid InO from Alexandria"]}, "opposite_growth": {"chemical_potentials_from_elements_at_0_K_eV": {"O": -1.1}, "in_equilibrium_with": ["the phases into which the crystal would decompose, in its place", "O₂ gas at 1000 K and 1 bar"], "adds_to_formation_energy_eV": 1.97}, "unpaired_electrons": {"+2": 0, "+1": 1, "0": 0}}, "ground_state": {"method": "r²SCAN", "program": "our DFT code", "energy_above_hull_meV_per_atom": 25, "magnetic_order": "none"}, "notes_on_the_results": {"notes": ["Charges from +2 to 0 were calculated, in a supercell of 80 atoms whose images lie 10.5 Å apart. There, at one mean-value k-point, away from Γ, VASP relaxed seven defect structures with PBEsol, and then, with r²SCAN, the best at each charge that the defect held. A relaxation stops, often at its first step in the second functional, once it is predicted to gain under 4 meV more in the first or 8 meV in the second, and that gain is counted. One that runs out of steps may have up to 50 meV left. The size correction (after Kumagai and Oba) uses a static permittivity of 10.0 to 11.1 by axis. Of two sites it is on the one that is lowest at a charge of +2, by 0.21 eV in PBEsol. Its other charges were started only there, and on another site its levels may differ.", "Aligned by the mean electrostatic potential, HSE06's valence-band top lies 0.76 eV below r²SCAN's, and its conduction-band bottom 0.20 eV above r²SCAN's, whose gap is 2.38 eV with the supercell's settings. Unless it is said below, a deep level stays put while those edges move, so its depth changes by that edge's shift.", "The charges' crossing (+2/0) lies 2.69 eV above the valence-band top.", "At a charge of +2, its nearest Al (at first 1.94 Å away) moves about 0.25 Å outwards, and its 3 nearest In (at first 2.13 to 2.26 Å away) move about 0.2 Å outwards. At a charge of 0, its nearest Al (at first 1.94 Å away) moves about 0.2 Å outwards, and its 3 nearest In (at first 2.13 to 2.26 Å away) move by up to 0.3 Å inwards. At a charge of +1 the defect has the localised electron. 25% of its orbital is on one In, with 24% in all on two O nearby. The In's 5 bonds to O, of 2.12 Å, lengthen by between 0.05 and 0.17 Å. The In moves 0.38 Å relative to those neighbours.", "These energies put the crystal 25 meV per atom above its competing phases of other formulas, which is within the functional's error, so it is taken as level with them, which narrows the chemical potentials' range or fixes them.", "The following capture's numbers are only for information, and aren't settled, since the energy of one of its two charges isn't. At a charge of +1 the defect can capture a hole from the valence-band top, which frees 2.37 eV. The atoms then move, by 4.7 amu^½ Å in mass-weighted distance, and give 1.31 eV to phonons, so the emission peaks at 1.06 eV. Of that relaxation, 0.35 eV is the correction for the cell's size, mostly for the ions' polarisation beyond it. The motion and its forces are only those within the cell. By the forces that set off that motion, the phonons' mean energy is 41 meV, and so the Huang–Rhys factor is 32. That makes the band 0.55 eV wide at half its height in the cold, and 0.67 eV at 300 K. The two states' parabolas cross 0.21 eV up, which is the classical barrier to capture without light. Any error in HSE06's gap passes into these energies.", "No run was made at a negative charge, since the search stops where PBEsol shows no level of the defect's own for more electrons, so such a state isn't ruled out.", "At a charge of +1 the electron is loosely trapped. In our tests such ones came out up to 1.1 eV deeper than in HSE06, so that charge's energy and levels aren't settled. That charge may be the lowest in mid-gap, so the energy there isn't settled.", "These numbers aren't settled, and are only for information. The charges that came out stable are +2, +1 and 0. With the Fermi level at the valence-band top, the formation energy came out at −1.48 eV at a charge of +1. A localised carrier's energy is from an orbital of the distorted cell without it, and moves with its band edge from r²SCAN to HSE06. Counted from the valence-band top, the runs put the level (+2/+1) at 2.37 eV and the level (+1/0) at 3.00 eV. In mid-gap the formation energy came out at −0.52 eV.", "O₂ is taken as no richer than at 1000 K and 1 bar, and all else is at 0 K. With the Fermi level less than 1.93 eV above the valence-band top its energy is below zero, so it would form until it had pushed the Fermi level back.", "HSE06 often makes so wide a gap too narrow, by a few tenths of an eV or, in the widest, by over 2 eV, so levels may lie further from one edge or both than is given, and one just inside the true gap may be missed. The edges' error also passes into the formation energies of charged states, and of those with a shallow or localised carrier."]}, "run_times": {"this_property": ["Our DFT code, r²SCAN single point (20 atoms, 54 k-points): 8 s on 4 vCPUs (AMD EPYC).", "Our DFT code, HSE06 single point with band energies (20 atoms, 54 k-points, bands at 2 k-points): 81 s on 16 vCPUs (AMD EPYC).", "Our DFT code, r²SCAN single point with band energies (20 atoms, 81 k-points, bands at 4 k-points): 9 s on 4 vCPUs (AMD EPYC).", "Our DFT code, r²SCAN DFPT Γ-point phonons, permittivity and Born charges with their ground state (20 atoms, 81 k-points, further k-points of its own for the field's response): 68 s on 16 vCPUs (AMD EPYC).", "pydefect, finite-size charge corrections, 10 runs: 2 to 3 s each on 4 vCPUs (AMD EPYC), summing to 26 s.", "Its runs, timed or not, include those on the perfect crystal, and any on an element, but not those behind its hull of competing phases."]}}